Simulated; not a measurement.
{"formula": "LiTlTiTe3", "space_group": "P2_1/m", "property": "relaxed structure and formation energy", "method": {"name": "r²SCAN+rVV10", "program": "our DFT code"}, "notes": ["A learned potential took the relaxation's first steps, and DFT finished it. No distortion of lower symmetry was looked for, except any that an order of spins or orbitals brings, so the crystal may be unstable against one.", "The values with spin–orbit coupling rest on a further run, with no atom moved. All the others leave it out. In our tests on six compounds, our DFT code and VASP differed by 0.01 eV per atom on average in the coupling's effect on the formation energy. The states at the Fermi level that it has with the coupling are averaged over about 0.1 eV.", "The hull is built from a list of measured and predicted phases of these elements, in the same method. Most of those were relaxed by a learned potential and then loosely by DFT, which in a few left the potential's cell as it was.", "In our tests the cohesive energies of 22 transition metals missed by 0.4 eV per atom on average, and a compound carries its elements' errors in proportion.", "Without spin–orbit coupling, which lowers free atoms of Tl, Pb, Bi and Po, the cohesive energy is too high.", "A label such as Te1 counts that element's sites, in the structure's order.", "The formation energy is relative to bcc Li, hcp Tl, ω-Ti (lower in r²SCAN+rVV10 than its usual form) and trigonal Te.", "Our list of phases has no other structure of this formula, so none was compared.", "With spin–orbit coupling a gap in r²SCAN+rVV10 is usually too narrow, so it needn't be nearer the real one than the gap without."], "caution": "Some of these results are doubtful; see the notes after them.", "structure": {"cell": {"a": 8.308, "b": 4.036, "c": 10.593, "beta": 108.88}, "sites": [["Li", "2e", 0.0661, 0.25, 0.1046], ["Tl", "2e", 0.2759, 0.25, 0.8025], ["Ti", "2e", 0.6976, 0.25, 0.6627], ["Te", "2e", 0.0834, 0.25, 0.3619], ["Te", "2e", 0.5543, 0.25, 0.379], ["Te", "2e", 0.7326, 0.25, 0.9267]], "relaxed_in": "r²SCAN+rVV10", "before_relaxation": {"source": "a calculated one from the Alexandria database", "space_group": "P2_1/m", "cell": {"a": 8.51, "b": 4.044, "c": 10.713, "beta": 109.75}, "sites": [["Li", "2e", 0.0671, 0.25, 0.1049], ["Tl", "2e", 0.2724, 0.25, 0.7941], ["Ti", "2e", 0.6986, 0.25, 0.6669], ["Te", "2e", 0.0883, 0.25, 0.3619], ["Te", "2e", 0.551, 0.25, 0.3814], ["Te", "2e", 0.7341, 0.25, 0.928]]}}, "values": {"formation_energy_eV_per_atom": -0.746, "energy_above_hull_meV_per_atom": 49, "cohesive_energy_eV_per_atom": 3.48, "band_gap_eV": 0.14, "gap_is_direct": false, "least_direct_gap_eV": 0.32, "density_g_per_cm3": 6.34, "volume_Å3_per_atom": 28.0, "magnetic_order": "none", "formation_energy_with_spin_orbit_eV_per_atom": -0.72, "band_gap_with_spin_orbit_eV": 0.0, "states_at_fermi_level_with_spin_orbit_per_eV_per_atom": 0.04, "dimensions_of_bonding": 3, "is_polar": false, "nearest_neighbours_Å": {"Li–Te": 2.68, "Ti–Te": 2.72, "Tl–Te": 3.39}, "neighbours": {"Li": "4 Te (1 at 2.68, 2 at 2.71 and 1 at 2.80 Å), 2 Li at 2.93 Å and 2 Ti at 3.30 Å [LiTe₄ tetrahedron, angles 96 to 116°]", "Tl": "7 Te at 3.39 to 3.59 Å", "Ti": "6 Te at 2.72 to 2.85 Å and 2 Li at 3.30 Å [TiTe₆ octahedron, angles 79 to 104°]", "Te1": "1 Li at 2.68 Å, 2 Ti at 2.79 Å and 2 Tl at 3.56 Å", "Te2": "3 Ti (2 at 2.84 and 1 at 2.85 Å) and 2 Tl at 3.39 Å", "Te3": "3 Li (2 at 2.71 and 1 at 2.80 Å), 1 Ti at 2.72 Å and 3 Tl (2 at 3.53 and 1 at 3.59 Å)"}, "shortest_distances_of_other_pairs_Å": {"Li–Tl": 3.86}, "lowest_mixture_of_other_formulas": [{"formula": "TiTe2", "space_group": "P-3m1", "share_of_atoms": 0.5, "formation_energy_eV_per_atom": -0.83, "structure_is_from": "the Materials Project"}, {"formula": "Li2Te", "space_group": "Fm-3m", "share_of_atoms": 0.25, "formation_energy_eV_per_atom": -1.178, "structure_is_from": "the Materials Project"}, {"formula": "Tl2Te", "space_group": "C2/c", "share_of_atoms": 0.25, "formation_energy_eV_per_atom": -0.342, "structure_is_from": "the Materials Project"}], "energy_above_that_mixture_meV_per_atom": 49}, "notes_on_the_results": {"notes": ["With a gap as narrow as this crystal's, r²SCAN+rVV10 can put the wrong valley lowest, as it does in Ge.", "Through its 4 Te, Li shares edges with 2 Li, 3 Tl and 2 Ti, and corners with 2 Li (Li–Te–Li 96°), 5 Tl and 1 Ti. Through its 7 Te, Tl shares faces with 2 Tl and 1 Ti, edges with 3 Li, 2 Tl and 1 Ti, and corners with 5 Li and 8 Ti. Through its 6 Te, Ti shares a face with 1 Tl, edges with 2 Li, 1 Tl and 4 Ti, and corners with 1 Li and 8 Tl.", "No moments survive from a start with parallel spins.", "The band gap is indirect, from a point near k = (0.34, 0.03, −0.44) to Γ. The least direct gap lies at a point near k = (0.01, 0, −0.1). Here k is in the reciprocal axes of the conventional cell.", "With spin–orbit coupling any gap is at most 0.05 eV.", "In r²SCAN+rVV10, a gap as narrow as this crystal's is often half the real one, or less."], "on_the_method": {"known_error": "On compounds with a large volume per atom in our tests, it missed measured formation enthalpies by 0.06 eV per atom and volumes by 1.7% on average. Its competing phases and elements may have used any of our builds. Put on one zero, their energies agreed within 0.13 meV per atom in nine of ten, but about one magnetic run in fifty ended in another state."}}, "run_times": {"relaxation_and_ground_state": ["The learned potential PET-MAD, first guess at the structure, which DFT may not use (12 atoms): 14 s on 4 vCPUs (AMD EPYC).", "Our DFT code, r²SCAN+rVV10 single point, 4 runs (12 atoms): from 10 s (36 k-points, light settings) to 25 s (30 k-points, spin-polarised) on 4 vCPUs (Intel Xeon), summing to 63 s.", "Our DFT code, r²SCAN+rVV10 single point (12 atoms, 144 k-points): 11 s on 16 vCPUs (Intel Xeon).", "Our DFT code, r²SCAN+rVV10 relaxation, 2 runs (12 atoms): 11 s (120 k-points, 3 steps) and 22 s (60 k-points, 9 steps) on 16 vCPUs (Intel Xeon).", "Our DFT code, r²SCAN+rVV10 single point with band energies, 3 runs (12 atoms, 60 k-points): from 6 s (bands at 26 k-points) to 19 s (bands at 137 k-points) on 16 vCPUs (Intel Xeon), summing to 37 s.", "Our DFT code, r²SCAN+rVV10+SOC single point with band energies, 2 runs (12 atoms, 36 k-points): 17 s (bands at 13 k-points) and 27 s (with a search for the band edges over many further k-points) on 16 vCPUs (Intel Xeon).", "Our DFT code, r²SCAN+rVV10+SOC single point with density of states (12 atoms, 70 k-points, 560-point k-mesh for the density of states): 4.9 min on 16 vCPUs (Intel Xeon).", "Together these used 2.0 vCPU-hours."]}}